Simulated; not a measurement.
{"formula": "Li2Mg2(SO4)3", "space_group": "Pbcn", "property": "point defect", "of": {"defect": "Mg on Li's site"}, "method": {"name": "r²SCAN supercell at one k-point, searched from several starting structures in PBEsol, corrected for its size, and set against HSE06's band edges", "program": "VASP 6.6.1, with our DFT code for the band edges and the permittivity, and pydefect 0.10.1 for the correction"}, "notes": ["Charges from +1 to −1 were calculated, in a supercell of 76 atoms whose images lie 8.6 Å apart. There, at one mean-value k-point, away from Γ, VASP relaxed 13 defect structures with PBEsol, and then, with r²SCAN, the best at each charge that the defect held. A relaxation stops, often at its first step in the second functional, once it is predicted to gain under 4 meV more in the first or 8 meV in the second, and that gain is counted. One that runs out of steps may have up to 50 meV left. The size correction (after Kumagai and Oba) uses a static permittivity of 5.2 to 5.5 by axis.", "This Mg has its usual valence at a charge of +1, so at −1 the last electrons may be trapped on the host's atoms beside it, or lie in its own 3s shell. Only the nearest neighbours are listed, so longer bonds may be left out. HSE06 often makes so wide a gap too narrow, by a few tenths of an eV or, in the widest, by over 2 eV, so levels may lie further from one edge or both than is given, and one just inside the true gap may be missed. The edges' error also passes into the formation energies of charged states, and of those with a shallow or localised carrier.", "The remaining notes are on the crystal's structure and ground state.", "The gap in r²SCAN is typically 20 to 30% too narrow, by our tests."], "values": {"host_band_gap_eV": 7.77, "stable_charges": [1, -1], "transition_levels": [{"charges": "+1/-1", "above_valence_band_eV": 5.21, "below_conduction_band_eV": 2.56}], "formation_energy_with_fermi_level_at_valence_band_top_eV": {"+1": -2.48, "0": 3.64, "-1": 7.95}, "formation_energy_with_fermi_level_in_mid_gap_eV": 1.41, "growth_for_these_energies": {"favours_the_defect": "most", "chemical_potentials_from_elements_at_0_K_eV": {"Mg": -3.68, "Li": -2.67}, "in_equilibrium_with": ["elemental S", "solid MgSO₄ from the Materials Project", "solid MgO from the Materials Project"]}, "opposite_growth": {"chemical_potentials_from_elements_at_0_K_eV": {"Mg": -6.52, "Li": -4.02}, "in_equilibrium_with": ["O₂ gas at 1000 K and 1 bar", "solid Li₂SO₄ from the Materials Project", "solid Li₂S₂O₇ from the Materials Project"], "adds_to_formation_energy_eV": 1.49}}, "structure": {"cell": {"a": 12.143, "b": 8.56, "c": 8.707}, "sites": [["Li", "8d", 0.1808, 0.2146, 0.2233], ["Mg", "8d", 0.1106, 0.2542, 0.5417], ["S", "4c", 0, 0.4528, 0.25], ["S", "8d", 0.1484, 0.1049, 0.8953], ["O", "8d", 0.0353, 0.1483, 0.9305], ["O", "8d", 0.0629, 0.4535, 0.6412], ["O", "8d", 0.0786, 0.3491, 0.332], ["O", "8d", 0.16, 0.0672, 0.3925], ["O", "8d", 0.1819, 0.1671, 0.7432], ["O", "8d", 0.2226, 0.1697, 0.015]], "relaxed_in": "r²SCAN", "starting_structure": "a measured one from the Crystallography Open Database"}, "ground_state": {"method": "r²SCAN", "program": "our DFT code", "energy_above_hull_meV_per_atom": 0, "magnetic_order": "none"}, "notes_on_the_results": {"notes": ["Aligned by the mean electrostatic potential, HSE06's valence-band top lies 0.87 eV below r²SCAN's, and its conduction-band bottom 0.40 eV above r²SCAN's, whose gap is 6.50 eV with the supercell's settings. Unless it is said below, a deep level stays put while those edges move, so its depth changes by that edge's shift.", "The level (+1/−1) takes more than one electron at once (negative U), and there the charge 0 lies 0.90 eV higher.", "At a charge of +1, it has 4 O at 1.95 to 1.99 Å, where Li had 4 O at 1.92 to 1.96 Å. At a charge of −1, it has 4 O at 1.82 to 2.05 Å, where Li had 4 O at 1.92 to 1.96 Å, and one O atom has moved 1.4 Å away from the defect's site.", "O₂ is taken as no richer than at 1000 K and 1 bar, and all else is at 0 K. With the Fermi level less than 2.48 eV above the valence-band top its energy is below zero, so it would form until it had pushed the Fermi level back."], "on_the_method": {"known_error": "This sort of defect wasn't checked systematically, but donors' levels deeper than 0.1 eV were 0.4 eV from measured ones on average, and anion vacancies' 0.6 eV; formation energies were 0.5 eV off for Schottky and Frenkel pairs, nearly all in halides, and a like calculation of neutral oxygen vacancies was 0.8 eV off."}}, "run_times": {"this_property": ["Our DFT code, r²SCAN single point (76 atoms, 18 k-points): 9 s on 16 vCPUs (AMD EPYC).", "Our DFT code, HSE06 single point (76 atoms, 8 k-points): 5.8 min on 32 vCPUs (Intel Xeon).", "Our DFT code, r²SCAN single point with band energies (76 atoms, 24 k-points, bands at 4 k-points): 12 s on 16 vCPUs (AMD EPYC).", "Our DFT code, r²SCAN DFPT Γ-point phonons, permittivity and Born charges with their ground state (76 atoms, 18 k-points, further k-points of its own for the field's response): 9.7 min on 16 vCPUs (Intel Xeon).", "pydefect, finite-size charge corrections, 11 runs: 2 to 3 s each on 4 vCPUs (AMD EPYC), summing to 30 s.", "Its runs, timed or not, include those on the perfect crystal, and any on an element, but not those behind its hull of competing phases."]}}